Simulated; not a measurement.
{"formula": "Y11Al2Ge8", "space_group": "I4/mmm", "property": "orbital make-up of the electronic states", "method": {"name": "r²SCAN, with Löwdin's projections of the states", "program": "our DFT code", "known_error": "In our tests on 61 crystals, our DFT code and VASP agreed within 0.05 eV on a centre and 1 point on a share nine times in ten, but another choice of orbitals often changes a share by 10 to 60% of itself, and typically moves a centre by 0.1 eV, or by 0.3 for an early metal's d and 0.7 for a metal's p."}, "notes": ["Our DFT code projects the states on free atoms' orbitals, made orthogonal by Löwdin's method, and our own script averages over energy, so counts and shares are approximate.", "A shell's centre is the mean energy of the middle 80% of its filled states, over all its element's atoms, and its marks are the means around their 10% and 90% points. Its count includes its share of the bonds, so a formally empty shell has one too.", "Energies are from the Fermi level, and states are counted down to −17 eV. A shell may have gaps between its marks, so its centre is a mean and needn't be a level. Weight in a distant band can pull a mark far out, and the centre too.", "Densities of states are of both spins, and are converged to about 5%, except beside narrow peaks and in dips. Those at the Fermi level are averaged over about 0.1 eV, so beside a steep edge they take in its tail.", "The rest of the states lies in shells that aren't named, such as most elements' outer s, or in no orbital, as between the atoms. Most metals' empty p shells aren't projected on, so their neighbours' counts and shares take in part of that weight.", "The d shell of Y is wide enough to take in part of the neighbours' states, so its weight in the filled states and at the Fermi level can be too high."], "values": {"filled_shells": {"Y 4d": {"electrons_per_atom": 2.0, "centre_eV": -2.2, "lower_mark_eV": -6.8, "upper_mark_eV": -0.5}, "Al 3p": {"electrons_per_atom": 2.2, "centre_eV": -2.45, "lower_mark_eV": -6.5, "upper_mark_eV": -0.6}, "Ge 4s": {"electrons_per_atom": 1.4, "centre_eV": -8.41, "lower_mark_eV": -9.5, "upper_mark_eV": -6.0}, "Ge 4p": {"electrons_per_atom": 3.1, "centre_eV": -2.21, "lower_mark_eV": -4.0, "upper_mark_eV": -1.0}}, "states_at_the_fermi_level_per_eV_per_atom": 0.37, "mean_states_per_eV_per_atom_in_ranges_from_the_fermi_level": {"−1.5 to 0 eV": 0.52, "−0.3 to 0 eV": 0.37, "0 to 0.3 eV": 0.58, "0 to 1.5 eV": 0.57}, "shares_at_the_fermi_level_percent": {"Y 4d": 74, "Ge 4p": 12, "Al 3p": 8, "Ge 4s": 1, "the rest": 6}, "states_at_the_fermi_level_per_eV_per_atom_of_its_element": {"Y 4d": 0.51, "Al 3p": 0.3, "Ge 4s": 0.008, "Ge 4p": 0.12}}, "structure": {"cell": {"a": 11.021, "c": 16.301}, "sites": [["Y", "4e", 0, 0, 0.335], ["Y", "8h", 0.1755, 0.1755, 0], ["Y", "16n", 0, 0.2521, 0.1909], ["Y", "16n", 0, 0.3306, 0.3987], ["Al", "8h", 0.3796, 0.3796, 0], ["Ge", "4d", 0, 0.5, 0.25], ["Ge", "4e", 0, 0, 0.1198], ["Ge", "8i", 0.3541, 0, 0], ["Ge", "16m", 0.206, 0.206, 0.3234]], "relaxed_in": "r²SCAN", "starting_structure": "a calculated one from the Materials Cloud three-dimensional crystals database, as copied in the data set Massive Atomic Diversity"}, "ground_state": {"method": "r²SCAN", "program": "our DFT code", "energy_above_hull_meV_per_atom": 20, "magnetic_order": "none"}, "notes_on_the_results": {"notes": ["Within 1.5 eV of the Fermi level the density of states, per eV and atom and averaged over about 0.1 eV, is highest (0.97) at the lower end of that range. Within 1.5 eV of the Fermi level it is lowest (0.23) at −0.60 eV."]}, "run_times": {"this_property": ["Our DFT code, r²SCAN single point with density of states (42 atoms, 5×5×5 k-mesh, 8×8×8 k-mesh for the density of states): 4.1 min on 16 vCPUs (AMD EPYC)."]}}